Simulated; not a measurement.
{"formula": "Ti3Zn2O", "space_group": "P4_132", "property": "surface energy and work function", "of": {"face": "(1 1 1)", "terminations": ["Ti3O3, with 3 Ti at 0.66 Å beneath it as cut", "3 Ti, with 3 Zn at 0.54 Å beneath it as cut"]}, "method": {"name": "r²SCAN on a slab", "program": "dft"}, "notes": ["The cut breaks 33.6 Ti–Zn (2.82 to 2.91 Å), 14.9 Ti–Ti (2.89 Å), 7.5 Ti–O (2.12 Å) and 3.7 Zn–Zn (2.51 Å) bonds per nm², for the two new faces together.", "The slab's two sides differ, so its energy and stress are their means, and any pair of numbers is in the order of the terminations.", "The slab is bare and stoichiometric. A learned potential (PET-OMat) chose its cut and starting positions, from which r²SCAN relaxed it, with its middle held."], "caution": "Some of these results are doubtful; see the notes after them.", "structure": {"cell": {"a": 6.808}, "sites": [["Ti", "12d", 0.125, 0.2084, 0.4584], ["Zn", "8c", 0.0717, 0.0717, 0.0717], ["O", "4a", 0.375, 0.375, 0.375]], "relaxed_in": "r²SCAN", "starting_structure": "a calculated one from the Alexandria database", "slab": {"atoms": 72, "thickness_A": 11.8, "surface_cell": {"a": 9.63, "b": 9.63, "gamma": 60.0}}}, "values": {"mean_surface_energy_J_per_m2": null, "work_function_eV": null}, "ground_state": {"method": "r²SCAN", "program": "dft", "energy_above_hull_meV_per_atom": 0, "magnetic_order": "ferromagnetic", "kind_of_order_is_decided_in_this_method": false}, "notes_on_the_results": {"notes": ["The slab, or the cell that it's set against, may not have kept the crystal's state of spins and orbitals. So its figures are unreliable, and none is given as a value.", "The remaining notes are on the crystal's structure and ground state.", "The magnetic order is undecided, since the lowest states are too close to rank with confidence. DFT often gives a metal weak moments that the real one lacks, so this one's may not be real."], "on_the_method": {"known_error": "None applies, since it gives no value."}}, "run_times": {"this_property": ["The learned potential PET-OMat, first guess at the structure, which DFT may not use (24 atoms): 11 s on 4 vCPUs (Intel Xeon).", "The learned potential PET-OMat, screening and relaxations of candidate slabs, 5 runs: from 32 s (at most 96 atoms, 1 face) to 86 s (at most 96 atoms, 5 faces) on 16 vCPUs, summing to 4.8 min.", "r²SCAN relaxation in a fixed cell, 4 runs (spin-polarised, cell with vacuum, 6 steps): from 6.2 min (72 atoms, 16 k-points) to 19 min (72 atoms, 24 k-points) on 16 vCPUs (Intel Xeon), summing to 51 min.", "r²SCAN single point, 8 runs (spin-polarised): from 2.4 min (24 atoms, 640 k-points) to 29 min (96 atoms, 36 k-points, cell with vacuum) on 16 vCPUs (Intel Xeon), summing to 66 min.", "Together these used 32 vCPU-hours.", "These runs were for 4 cuts of its faces together."]}}